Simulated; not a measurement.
{"formula": "PdPt6B3", "space_group": "P1", "property": "plasma frequency and Fermi velocity", "method": {"name": "r²SCAN", "program": "The DFT code and BoltzTraP2 26.3.1", "known_error": "In our tests on 28 metals, its plasma frequencies missed the measured ones by 13% in the median and were mostly too high, most of all in the magnets Fe and FeSn, at 1.7 and 2.6 times the measured."}, "notes": ["BoltzTraP2 interpolated the bands from 6038 irreducible k-points. The sums over the Fermi surface are at 300 K, without spin–orbit coupling. The plasma frequency is Drude's, unscreened. All electrons are taken to have one mean free path λ, which isn't calculated. Correlations that make electrons heavier are left out."], "values": {"plasma_frequency_eV": 3.32, "rms_fermi_velocity_1e5_m_per_s": 3.95, "resistivity_times_mean_free_path_1e-16_ohm_m2": 19.4, "lowest_plasma_frequency_eV": 2.95, "highest_plasma_frequency_eV": 3.67, "resistivity_times_mean_free_path_along_best_axis_1e-16_ohm_m2": 16.9, "resistivity_times_mean_free_path_along_worst_axis_1e-16_ohm_m2": 24.1}, "structure": {"cell": {"a": 5.497, "b": 5.531, "c": 5.692, "alpha": 66.34, "beta": 86.89, "gamma": 60.75}, "sites": [["Pd", "1a", 0, 0, 0], ["Pt", "1a", 0.024, 0.4153, 0.2048], ["Pt", "1a", 0.3149, 0.8055, 0.6121], ["Pt", "1a", 0.5091, 0.9255, 0.1542], ["Pt", "1a", 0.5218, 0.426, 0.1308], ["Pt", "1a", 0.5647, 0.1758, 0.6311], ["Pt", "1a", 0.9276, 0.5751, 0.6302], ["B", "1a", 0.3083, 0.3874, 0.8684], ["B", "1a", 0.6541, 0.724, 0.8835], ["B", "1a", 0.9392, 0.1989, 0.5875]], "relaxed_in": "r²SCAN", "starting_structure": "a calculated one from the Alexandria database"}, "ground_state": {"method": "r²SCAN", "program": "dft", "energy_above_hull_meV_per_atom": 67, "magnetic_order": "none"}, "notes_on_the_results": {"notes": ["The plasma frequency is 3.67 eV at 22° from c, 3.31 at 26° from the normal to the bc plane and 2.95 at 19° from b, with a root mean square of 3.32. On their own k-mesh, these sums have 0.37 states per eV and atom at the Fermi level.", "The resistivity times λ is 16.9 × 10⁻¹⁶ Ω m² at 17° from [10−1], 18.4 at 17° from [1−11] and 24.1 at 13° from b, with a harmonic mean of 19.4."]}, "run_times": {"this_property": ["r²SCAN single point with band energies, 12 runs (10 atoms, 7×7×7 k-mesh): from 28 s (bands at 320 k-points) to 55 s (bands at 1,207 k-points) on 16 vCPUs (AMD EPYC), summing to 7.7 min.", "BoltzTraP2, band interpolation and Boltzmann transport, 3 runs (10 atoms, 4 bands): from 3 s (290 irreducible k-points) to 18 s (2,168 irreducible k-points) on 4 vCPUs (AMD EPYC), summing to 25 s.", "BoltzTraP2, band interpolation and Boltzmann transport (10 atoms, 4 bands, 6,038 irreducible k-points): 2.3 min on 32 vCPUs (AMD EPYC).", "Together these used 3.3 vCPU-hours."]}}